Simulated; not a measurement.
{"formula": "Sr2CaInN", "space_group": "P4/mmm", "property": "Bader charges", "method": {"name": "r²SCAN+rVV10, with Bader's analysis of the density", "program": "our DFT code", "known_error": "In our tests on over 100 crystals, our DFT code's and VASP's mean charges of an element differed by 0.01 e in the median, and by about 0.3 e at most, in perchlorates, where our DFT code's match a calculation with all the electrons."}, "notes": ["A Bader charge is not an oxidation state: in a salt it's usually smaller, and in an alloy it also counts how the atoms share the space.", "Our own script averages the atoms' charges, and gives any maximum of the density on a bond between two like atoms of a non-metal or metalloid to those atoms.", "Electrons between the atoms, as in an electride, count as an atom's unless the density has a maximum there.", "The remaining notes are on the crystal's structure and ground state.", "r²SCAN+rVV10 can give a metal moments that are too large, or that the real one lacks, and can choose the wrong order."], "values": {"mean_charges_e": {"Sr": 1.31, "Ca": 1.34, "In": -1.92, "N": -2.03}, "mean_basin_volumes_Å3": {"Sr": 21.0, "Ca": 16.0, "In": 56.5, "N": 21.9}}, "structure": {"cell": {"a": 5.301, "c": 4.85}, "sites": [["Sr", "2e", 0, 0.5, 0.5], ["Ca", "1a", 0, 0, 0], ["In", "1c", 0.5, 0.5, 0], ["N", "1b", 0, 0, 0.5]], "relaxed_in": "r²SCAN+rVV10", "starting_structure": "a calculated one from the Alexandria database"}, "ground_state": {"method": "r²SCAN+rVV10", "program": "our DFT code", "energy_above_hull_meV_per_atom": 61, "magnetic_order": "antiferromagnetic"}, "run_times": {"this_property": ["Our DFT code, r²SCAN+rVV10 single point with Bader charges (10 atoms, 384 k-points, spin-polarised): 29 s on 16 vCPUs (AMD EPYC)."]}}